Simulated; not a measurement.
{"formula": "HfZrTa2Sn2", "space_group": "I4mm", "property": "Bader charges", "method": {"name": "r²SCAN, with Bader's analysis of the density", "program": "our DFT code", "known_error": "In our tests on over 100 crystals, our DFT code's and VASP's mean charges of an element differed by 0.01 e in the median, and by about 0.3 e at most, in perchlorates, where our DFT code's match a calculation with all the electrons."}, "notes": ["A Bader charge is not an oxidation state: in a salt it's usually smaller, and in an alloy it also counts how the atoms share the space.", "Our own script averages the atoms' charges, and gives any maximum of the density on a bond between two like atoms of a non-metal or metalloid to those atoms.", "Electrons between the atoms, as in an electride, count as an atom's unless the density has a maximum there.", "The values leave out spin–orbit coupling."], "values": {"mean_charges_e": {"Hf": 1.3, "Zr": 1.32, "Ta": 0.19, "Sn": -1.5}, "mean_basin_volumes_Å3": {"Hf": 16.9, "Zr": 16.5, "Ta": 18.8, "Sn": 27.4}}, "structure": {"cell": {"a": 4.052, "c": 15.323}, "sites": [["Hf", "2a", 0, 0, 0], ["Zr", "2a", 0, 0, 0.3396], ["Ta", "4b", 0, 0.5, 0.1685], ["Sn", "2a", 0, 0, 0.5308], ["Sn", "2a", 0, 0, 0.8072]], "relaxed_in": "r²SCAN", "starting_structure": "a calculated one from the Open Quantum Materials Database"}, "ground_state": {"method": "r²SCAN", "program": "our DFT code", "energy_above_hull_meV_per_atom": 18, "magnetic_order": "none"}, "run_times": {"this_property": ["Our DFT code, r²SCAN single point with Bader charges (6 atoms, 800 k-points): 34 s on 4 vCPUs (AMD EPYC)."]}}